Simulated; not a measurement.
{"series": "Crystals in P6_3/mmc with 2 C, 2 Ga and 4 X in the primitive cell: Hall coefficients", "what_changes": "the element X, and at times its site or the structure's type", "about": "These values are gathered from the members' own records, and the series may have further members that aren't given here. A pair of members is compared in the methods that have both. The methods disagree on it if two put it in opposite orders, each by more than any stated margin, and it's otherwise too close to tell if one is within that margin. Signs are counted likewise. A percentage is null where the mean size is within the margin. Agreement between methods doesn't show that they're right.", "quantities": [{"quantity": "the mean weak-field Hall coefficient at 295 K, for equal mean free paths, in 1e-10 m³/C", "methods_and_checks": ["Plane-wave PAW DFT, on perfect crystals at zero pressure, some of which may really be disordered, or stable only at another pressure or temperature. The main method is r²SCAN. Every method takes the main one's 0 K lattice. The transport is semiclassical, and the scattering isn't calculated: all states are assumed to have equal paths. The mean is a third of the Hall tensor's trace, and is negative for electrons. Our Hall coefficients missed their lab check, which was fixed beforehand for equal paths. In 15 nonmagnetic compounds at room temperature, two of them silicides and none an aluminide, the main method's differed from the measured ones by a median 59%, with one sign wrong, and 5 of 14 elements' signs were wrong too. For equal times the compounds' differed by 57%, with no sign wrong. With the phonons' own scattering they differed by 39%, with no sign wrong, in the 14 that gave a value. Most of the measurements are of films or were read off figures, and three doubtful ones were left out. Other studies of three of our worst misses, which we looked for only afterwards, differ from those used by up to tenfold and lie nearer to ours, so these figures may overstate our errors up to twofold."], "members": [{"member": "Ti2GaC (P6_3/mmc)", "note": "In HSE06 the program warned of a possible lower state, with a gap or unpaired spins, though true metals can get that warning too. None was searched for. The mean Hall coefficient's sign depends on the scattering: r²SCAN's for equal paths is the opposite of that for equal times, and so may be wrong. In r²SCAN its bands' parts of the mean Hall coefficient for equal paths nearly cancel, so unequal scattering could change even its sign. In r²SCAN its ρλ differs 4.2-fold between directions, so a polycrystal's Hall coefficient can lie far from this mean.", "r²SCAN": 0.925, "PBEsol": 1.97, "LAK": 0.439, "HSE06": 0.756, "r²SCAN with spin–orbit coupling": 0.897}, {"member": "V2GaC (P6_3/mmc)", "note": "In HSE06 the program warned of a possible lower state, with a gap or unpaired spins, though true metals can get that warning too. None was searched for.", "r²SCAN": -1.01, "PBEsol": -1.26, "LAK": -0.698, "HSE06": -0.886, "r²SCAN with spin–orbit coupling": -0.973}, {"member": "Nb2GaC (P6_3/mmc)", "note": "In HSE06 the program warned of a possible lower state, with a gap or unpaired spins, though true metals can get that warning too. None was searched for. For a field along at least one axis, the Hall coefficient's sign depends on the scattering. In r²SCAN its ρλ differs 2.3-fold between directions, so a polycrystal's Hall coefficient can lie far from this mean.", "r²SCAN": -0.446, "PBEsol": -0.677, "LAK": -0.382, "HSE06": -0.392, "r²SCAN with spin–orbit coupling": -0.221}, {"member": "Mo2GaC (P6_3/mmc)", "note": "In HSE06 the program warned of a possible lower state, with a gap or unpaired spins, though true metals can get that warning too. None was searched for. The mean Hall coefficient's sign depends on the scattering: r²SCAN's for equal paths is the opposite of that for the phonons' own scattering in r²SCAN, and so may be wrong. In r²SCAN its bands' parts of the mean Hall coefficient for equal paths nearly cancel, so unequal scattering could change even its sign. In r²SCAN its ρλ differs 2.2-fold between directions, so a polycrystal's Hall coefficient can lie far from this mean.", "r²SCAN": -0.416, "PBEsol": -0.326, "LAK": -0.578, "HSE06": -0.861, "r²SCAN with spin–orbit coupling": -0.435}], "agreement": {"margin": 0.05, "all methods": {"on_each_member's_sign": {"agree": 4, "disagree": 0}, "on_each_pair's_order": {"agree": 4, "disagree": 1, "too_close_to_tell": 1}}, "PBEsol against r²SCAN": {"on_each_member's_sign": {"agree": 4, "disagree": 0}, "on_each_pair's_order": {"agree": 5, "disagree": 0, "too_close_to_tell": 1}, "mean_difference": 0.163, "mean_absolute_difference_as_percent_of_the_mean_size": 57.8, "mean_absolute_difference_in_changes_between_members_as_percent_of_their_mean_size": 72.1}, "LAK against r²SCAN": {"on_each_member's_sign": {"agree": 4, "disagree": 0}, "on_each_pair's_order": {"agree": 5, "disagree": 0, "too_close_to_tell": 1}, "mean_difference": -0.068, "mean_absolute_difference_as_percent_of_the_mean_size": 36.6, "mean_absolute_difference_in_changes_between_members_as_percent_of_their_mean_size": 44.9}, "HSE06 against r²SCAN": {"on_each_member's_sign": {"agree": 4, "disagree": 0}, "on_each_pair's_order": {"agree": 4, "disagree": 0, "too_close_to_tell": 2}, "mean_difference": -0.109, "mean_absolute_difference_as_percent_of_the_mean_size": 28.3, "mean_absolute_difference_in_changes_between_members_as_percent_of_their_mean_size": 33.1}, "r²SCAN with spin–orbit coupling against r²SCAN": {"on_each_member's_sign": {"agree": 4, "disagree": 0}, "on_each_pair's_order": {"agree": 5, "disagree": 0, "too_close_to_tell": 1}, "mean_difference": 0.0537, "mean_absolute_difference_as_percent_of_the_mean_size": 11.0, "mean_absolute_difference_in_changes_between_members_as_percent_of_their_mean_size": 14.0}}}, {"quantity": "the mean weak-field Hall coefficient at 295 K, for equal relaxation times, in 1e-10 m³/C", "methods_and_checks": ["Plane-wave PAW DFT, on perfect crystals at zero pressure, some of which may really be disordered, or stable only at another pressure or temperature. The main method is r²SCAN. Every method takes the main one's 0 K lattice. The transport is semiclassical, and the scattering isn't calculated: all states are assumed to have equal times. The mean is a third of the Hall tensor's trace, and is negative for electrons. Our Hall coefficients missed their lab check, which was fixed beforehand for equal paths. In 15 nonmagnetic compounds at room temperature, two of them silicides and none an aluminide, the main method's differed from the measured ones by a median 59%, with one sign wrong, and 5 of 14 elements' signs were wrong too. For equal times the compounds' differed by 57%, with no sign wrong. With the phonons' own scattering they differed by 39%, with no sign wrong, in the 14 that gave a value. Most of the measurements are of films or were read off figures, and three doubtful ones were left out. Other studies of three of our worst misses, which we looked for only afterwards, differ from those used by up to tenfold and lie nearer to ours, so these figures may overstate our errors up to twofold."], "members": [{"member": "Ti2GaC (P6_3/mmc)", "note": "In HSE06 the program warned of a possible lower state, with a gap or unpaired spins, though true metals can get that warning too. None was searched for. The mean Hall coefficient's sign depends on the scattering: r²SCAN's for equal paths is the opposite of that for equal times, and so may be wrong. In r²SCAN its bands' parts of the mean Hall coefficient for equal paths nearly cancel, so unequal scattering could change even its sign. In r²SCAN its ρλ differs 4.2-fold between directions, so a polycrystal's Hall coefficient can lie far from this mean.", "r²SCAN": -2.05, "PBEsol": -1.39, "LAK": -2.48, "HSE06": -2.75, "r²SCAN with spin–orbit coupling": -2.03}, {"member": "V2GaC (P6_3/mmc)", "note": "In HSE06 the program warned of a possible lower state, with a gap or unpaired spins, though true metals can get that warning too. None was searched for.", "r²SCAN": -2.22, "PBEsol": -2.3, "LAK": -2.15, "HSE06": -2.33, "r²SCAN with spin–orbit coupling": -2.17}, {"member": "Nb2GaC (P6_3/mmc)", "note": "In HSE06 the program warned of a possible lower state, with a gap or unpaired spins, though true metals can get that warning too. None was searched for. For a field along at least one axis, the Hall coefficient's sign depends on the scattering. In r²SCAN its ρλ differs 2.3-fold between directions, so a polycrystal's Hall coefficient can lie far from this mean.", "r²SCAN": -2.56, "PBEsol": -2.61, "LAK": -2.59, "HSE06": -2.53, "r²SCAN with spin–orbit coupling": -2.42}, {"member": "Mo2GaC (P6_3/mmc)", "note": "In HSE06 the program warned of a possible lower state, with a gap or unpaired spins, though true metals can get that warning too. None was searched for. The mean Hall coefficient's sign depends on the scattering: r²SCAN's for equal paths is the opposite of that for the phonons' own scattering in r²SCAN, and so may be wrong. In r²SCAN its bands' parts of the mean Hall coefficient for equal paths nearly cancel, so unequal scattering could change even its sign. In r²SCAN its ρλ differs 2.2-fold between directions, so a polycrystal's Hall coefficient can lie far from this mean.", "r²SCAN": -0.139, "PBEsol": -0.14, "LAK": -0.114, "HSE06": -0.18, "r²SCAN with spin–orbit coupling": -0.065}], "agreement": {"margin": 0.05, "all methods": {"on_each_member's_sign": {"agree": 4, "disagree": 0}, "on_each_pair's_order": {"agree": 4, "disagree": 2}}, "PBEsol against r²SCAN": {"on_each_member's_sign": {"agree": 4, "disagree": 0}, "on_each_pair's_order": {"agree": 6, "disagree": 0}, "mean_difference": 0.132, "mean_absolute_difference_as_percent_of_the_mean_size": 11.4, "mean_absolute_difference_in_changes_between_members_as_percent_of_their_mean_size": 30.5}, "LAK against r²SCAN": {"on_each_member's_sign": {"agree": 4, "disagree": 0}, "on_each_pair's_order": {"agree": 5, "disagree": 1}, "mean_difference": -0.0912, "mean_absolute_difference_as_percent_of_the_mean_size": 8.0, "mean_absolute_difference_in_changes_between_members_as_percent_of_their_mean_size": 20.9}, "HSE06 against r²SCAN": {"on_each_member's_sign": {"agree": 4, "disagree": 0}, "on_each_pair's_order": {"agree": 4, "disagree": 2}, "mean_difference": -0.205, "mean_absolute_difference_as_percent_of_the_mean_size": 12.6, "mean_absolute_difference_in_changes_between_members_as_percent_of_their_mean_size": 30.4}, "r²SCAN with spin–orbit coupling against r²SCAN": {"on_each_member's_sign": {"agree": 4, "disagree": 0}, "on_each_pair's_order": {"agree": 6, "disagree": 0}, "mean_difference": 0.071, "mean_absolute_difference_as_percent_of_the_mean_size": 4.1, "mean_absolute_difference_in_changes_between_members_as_percent_of_their_mean_size": 5.2}}}, {"quantity": "the mean weak-field Hall coefficient at 295 K, for the phonons' own scattering, in 1e-10 m³/C", "methods_and_checks": ["Plane-wave PAW DFT, on perfect crystals at zero pressure, some of which may really be disordered, or stable only at another pressure or temperature. The main method is r²SCAN. The linearised Boltzmann equation was solved at 295 K, at each functional's own 0 K lattice and without spin–orbit coupling, with harmonic phonons and their couplings from density-functional perturbation theory. It leaves out thermal expansion, anharmonicity, defects and all other scattering. The mean is a third of the Hall tensor's trace, and is negative for electrons. Our Hall coefficients missed their lab check, which was fixed beforehand for equal paths. In 15 nonmagnetic compounds at room temperature, two of them silicides and none an aluminide, the main method's differed from the measured ones by a median 59%, with one sign wrong, and 5 of 14 elements' signs were wrong too. For equal times the compounds' differed by 57%, with no sign wrong. With the phonons' own scattering they differed by 39%, with no sign wrong, in the 14 that gave a value. Most of the measurements are of films or were read off figures, and three doubtful ones were left out. Other studies of three of our worst misses, which we looked for only afterwards, differ from those used by up to tenfold and lie nearer to ours, so these figures may overstate our errors up to twofold."], "members": [{"member": "Ti2GaC (P6_3/mmc)", "note": "In HSE06 the program warned of a possible lower state, with a gap or unpaired spins, though true metals can get that warning too. None was searched for. In r²SCAN its ρλ differs 4.2-fold between directions, so a polycrystal's Hall coefficient can lie far from this mean.", "r²SCAN": 1.18}, {"member": "V2GaC (P6_3/mmc)", "note": "In HSE06 the program warned of a possible lower state, with a gap or unpaired spins, though true metals can get that warning too. None was searched for.", "r²SCAN": -2.25}, {"member": "Nb2GaC (P6_3/mmc)", "note": "In HSE06 the program warned of a possible lower state, with a gap or unpaired spins, though true metals can get that warning too. None was searched for. In r²SCAN its ρλ differs 2.3-fold between directions, so a polycrystal's Hall coefficient can lie far from this mean.", "r²SCAN": -2.3}, {"member": "Mo2GaC (P6_3/mmc)", "note": "In HSE06 the program warned of a possible lower state, with a gap or unpaired spins, though true metals can get that warning too. None was searched for. In r²SCAN its ρλ differs 2.2-fold between directions, so a polycrystal's Hall coefficient can lie far from this mean.", "r²SCAN": 0.709}]}, {"quantity": "the transverse magnetoresistance at 295 K, in 10 T and for a path of 10 nm, in %", "methods_and_checks": ["Plane-wave PAW DFT, on perfect crystals at zero pressure, some of which may really be disordered, or stable only at another pressure or temperature. The main method is r²SCAN. Every method takes the main one's 0 K lattice. The transport is semiclassical, and the scattering isn't calculated: all states are assumed to have equal paths. It's a mean over three axes at right angles, and has no lab check."], "members": [{"member": "Ti2GaC (P6_3/mmc)", "note": "In HSE06 the program warned of a possible lower state, with a gap or unpaired spins, though true metals can get that warning too. None was searched for.", "r²SCAN": 2.1, "PBEsol": 1.8, "LAK": 2.0, "HSE06": 1.6, "r²SCAN with spin–orbit coupling": 2.6}, {"member": "V2GaC (P6_3/mmc)", "note": "In HSE06 the program warned of a possible lower state, with a gap or unpaired spins, though true metals can get that warning too. None was searched for.", "r²SCAN": 0.95, "PBEsol": 0.94, "LAK": 0.98, "HSE06": 0.97, "r²SCAN with spin–orbit coupling": 1.3}, {"member": "Nb2GaC (P6_3/mmc)", "note": "In HSE06 the program warned of a possible lower state, with a gap or unpaired spins, though true metals can get that warning too. None was searched for.", "r²SCAN": 1.0, "PBEsol": 1.0, "LAK": 0.93, "HSE06": 0.97, "r²SCAN with spin–orbit coupling": 1.3}, {"member": "Mo2GaC (P6_3/mmc)", "note": "In HSE06 the program warned of a possible lower state, with a gap or unpaired spins, though true metals can get that warning too. None was searched for.", "r²SCAN": 0.67, "PBEsol": 0.67, "LAK": 0.67, "HSE06": 0.6, "r²SCAN with spin–orbit coupling": 2.2}], "agreement": {"margin": 0.01, "all methods": {"on_each_member's_sign": {"agree": 4, "disagree": 0}, "on_each_pair's_order": {"agree": 3, "disagree": 3}}, "PBEsol against r²SCAN": {"on_each_member's_sign": {"agree": 4, "disagree": 0}, "on_each_pair's_order": {"agree": 6, "disagree": 0}, "mean_difference": -0.0775, "mean_absolute_difference_as_percent_of_the_mean_size": 6.6, "mean_absolute_difference_in_changes_between_members_as_percent_of_their_mean_size": 21.0}, "LAK against r²SCAN": {"on_each_member's_sign": {"agree": 4, "disagree": 0}, "on_each_pair's_order": {"agree": 5, "disagree": 1}, "mean_difference": -0.035, "mean_absolute_difference_as_percent_of_the_mean_size": 4.2, "mean_absolute_difference_in_changes_between_members_as_percent_of_their_mean_size": 10.6}, "HSE06 against r²SCAN": {"on_each_member's_sign": {"agree": 4, "disagree": 0}, "on_each_pair's_order": {"agree": 5, "disagree": 0, "too_close_to_tell": 1}, "mean_difference": -0.145, "mean_absolute_difference_as_percent_of_the_mean_size": 13.1, "mean_absolute_difference_in_changes_between_members_as_percent_of_their_mean_size": 36.9}, "r²SCAN with spin–orbit coupling against r²SCAN": {"on_each_member's_sign": {"agree": 4, "disagree": 0}, "on_each_pair's_order": {"agree": 3, "disagree": 2, "too_close_to_tell": 1}, "mean_difference": 0.67, "mean_absolute_difference_as_percent_of_the_mean_size": 56.8, "mean_absolute_difference_in_changes_between_members_as_percent_of_their_mean_size": 88.5}}}]}